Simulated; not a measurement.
{"formula": "CaSiO3", "space_group": "Pm-3m", "property": "electronic permittivity and Born charges", "method": {"name": "HSE06 perturbation theory, with the ions held, on the structure from r²SCAN", "program": "dft", "known_error": "In our tests of HSE06 on 19 crystals without moments, the electronic permittivity was typically 2% from the measured one, and at worst 35% too low."}, "notes": ["The indices and the reflectance, at normal incidence, hold well below the gap and above the vibrations, and the polarisability is by Clausius and Mossotti's relation.", "Tensors have x along a and y in the plane of a and b, and a Born tensor is that of the atom at its site's listed position, with a row for each direction of the field.", "The structure's stability wasn't tested in HSE06.", "The remaining notes are on the crystal's structure and ground state.", "The gap in r²SCAN is typically 20 to 30% too narrow, by our tests."], "caution": "The crystal's structure or ground state is in some doubt; see the notes after the results.", "values": {"electronic_permittivity": 3.44, "refractive_index": 1.86, "principal_refractive_indices": [1.856, 1.856, 1.856], "birefringence": 0.0, "reflectance_below_the_gap": 0.09, "electronic_polarisability_Å3_per_formula_unit": 4.88, "electronic_permittivity_tensor": [[3.44, 0, 0], [0, 3.44, 0], [0, 0, 3.44]], "born_charges_e": [{"site": "Ca", "mean": 2.55}, {"site": "Si", "mean": 4.13}, {"site": "O", "mean": -2.23, "tensor": [[-3.07, 0, 0], [0, -1.81, 0], [0, 0, -1.81]]}]}, "measured": ["Measured on CaSiO3 (wollastonite, P-1): refractive index 1.61 (average index).", "Measured on CaSiO3 (wollastonite, P-1): refractive index 1.632 (at 589 nm, single listed value).", "Measured on CaSiO3 (wollastonite, P-1): size of the birefringence 0.014 (at 589 nm, gamma minus alpha)."], "structure": {"cell": {"a": 3.571}, "sites": [["Ca", "1a", 0, 0, 0], ["Si", "1b", 0.5, 0.5, 0.5], ["O", "3c", 0, 0.5, 0.5]], "relaxed_in": "r²SCAN", "starting_structure": "a calculated one from the Materials Project"}, "ground_state": {"method": "r²SCAN", "program": "dft", "energy_above_hull_meV_per_atom": 195, "magnetic_order": "none"}, "notes_on_the_results": {"notes": ["The remaining notes are on the crystal's structure and ground state.", "The crystal lies 195 meV per atom above another structure of this formula, a measured one (COD 9005777) in space group P-1."]}, "run_times": {"this_property": ["HSE06 single point (5 atoms, 54 k-points): 5 s on 16 vCPUs (AMD EPYC).", "HSE06 DFPT permittivity and Born charges with their ground state (5 atoms, 54 k-points, 96-point k-mesh for the field's response in a reduced basis, 768-point k-mesh for the sum of the electric susceptibility, 4×4×4 k-mesh for the exact exchange in that response): 98 s on 16 vCPUs (AMD EPYC).", "Together these used 27 vCPU-minutes."]}}